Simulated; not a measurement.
{"formula": "MgIn2GaSn2", "space_group": "Ibam", "property": "orbital make-up of the electronic states", "method": {"name": "r²SCAN, with Löwdin's projections of the states", "program": "our DFT code", "known_error": "In our tests on 61 crystals, our DFT code and VASP agreed within 0.05 eV on a centre and 1 point on a share nine times in ten, but another choice of orbitals often changes a share by 10 to 60% of itself, and typically moves a centre by 0.1 eV, or by 0.3 for an early metal's d and 0.7 for a metal's p."}, "notes": ["Our DFT code projects the states on free atoms' orbitals, made orthogonal by Löwdin's method, and our own script averages over energy, so counts and shares are approximate.", "A shell's centre is the mean energy of the middle 80% of its filled states, over all its element's atoms, and its marks are the means around their 10% and 90% points. Its count includes its share of the bonds, so a formally empty shell has one too.", "Energies are from the Fermi level, and states are counted down to −17 eV. A shell may have gaps between its marks, so its centre is a mean and needn't be a level. Weight in a distant band can pull a mark far out, and the centre too.", "Densities of states are of both spins, and are converged to about 5%, except beside narrow peaks and in dips. Those at the Fermi level are averaged over about 0.1 eV, so beside a steep edge they take in its tail.", "The rest of the states lies in shells that aren't named, such as most elements' outer s, or in no orbital, as between the atoms. Most metals' empty p shells aren't projected on, so their neighbours' counts and shares take in part of that weight.", "These states are calculated without spin–orbit coupling, which would split In 5p and Sn 5p.", "The remaining notes are on the crystal's structure and ground state.", "r²SCAN puts grey tin, the reference for Sn, about 0.1 eV per atom too far below white tin, the metal (against the real difference in Mehl et al., arXiv:2010.07168). So a metal's formation energy can be about 0.1 eV too high for each Sn atom, as our fit to measured intermetallics also finds, with a wide scatter. That changes its energy above the hull only where elemental Sn is a competing phase."], "values": {"filled_shells": {"In 5s": {"electrons_per_atom": 1.4, "centre_eV": -4.57, "lower_mark_eV": -8.1, "upper_mark_eV": -1.0}, "In 5p": {"electrons_per_atom": 1.7, "centre_eV": -3.55, "lower_mark_eV": -8.7, "upper_mark_eV": -0.6}, "Ga 4s": {"electrons_per_atom": 1.4, "centre_eV": -5.45, "lower_mark_eV": -9.9, "upper_mark_eV": -1.0}, "Ga 4p": {"electrons_per_atom": 1.9, "centre_eV": -4.26, "lower_mark_eV": -8.7, "upper_mark_eV": -1.0}, "Sn 5s": {"electrons_per_atom": 1.4, "centre_eV": -7.16, "lower_mark_eV": -9.7, "upper_mark_eV": -2.6}, "Sn 5p": {"electrons_per_atom": 2.9, "centre_eV": -2.97, "lower_mark_eV": -6.6, "upper_mark_eV": -0.6}}, "states_at_the_fermi_level_per_eV_per_atom": 0.32, "mean_states_per_eV_per_atom_in_ranges_from_the_fermi_level": {"−1.5 to 0 eV": 0.42, "−0.3 to 0 eV": 0.4, "0 to 0.3 eV": 0.33, "0 to 1.5 eV": 0.4}, "shares_at_the_fermi_level_percent": {"Sn 5p": 35, "In 5p": 23, "In 5s": 13, "Ga 4s": 9, "Ga 4p": 8, "Sn 5s": 4, "the rest": 8}, "states_at_the_fermi_level_per_eV_per_atom_of_its_element": {"In 5s": 0.13, "In 5p": 0.22, "Ga 4s": 0.17, "Ga 4p": 0.15, "Sn 5s": 0.037, "Sn 5p": 0.34}}, "structure": {"cell": {"a": 6.391, "b": 14.441, "c": 6.588}, "sites": [["Mg", "4a", 0, 0, 0.25], ["In", "8j", 0.237, 0.1653, 0], ["Ga", "4b", 0.5, 0, 0.25], ["Sn", "8j", 0.2306, 0.3718, 0]], "relaxed_in": "r²SCAN", "starting_structure": "a calculated one from the Alexandria database"}, "ground_state": {"method": "r²SCAN", "program": "our DFT code", "energy_above_hull_meV_per_atom": 81, "magnetic_order": "none"}, "notes_on_the_results": {"notes": ["Within 1.5 eV of the Fermi level the density of states, per eV and atom and averaged over about 0.1 eV, is highest (0.50) at the upper end of that range. Within 1.5 eV of the Fermi level it is lowest (0.31) at +0.05 eV."]}, "run_times": {"this_property": ["Our DFT code, r²SCAN single point with density of states (12 atoms, 6×6×6 k-mesh, 11×11×11 k-mesh for the density of states): 29 s on 16 vCPUs (AMD EPYC)."]}}